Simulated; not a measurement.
{"series": "CH₃OH splitting across the bonds of amorphous SiO₂ with one OH group to six Si", "what_changes": "the bond", "about": "These values are gathered from the members' own records, and the series may have further members that aren't given here. A pair of members is compared in the methods that have both. The methods disagree on it if two put it in opposite orders, each by more than any stated margin, and it's otherwise too close to tell if one is within that margin. Signs are counted likewise. A percentage is null where the mean size is within the margin. Agreement between methods doesn't show that they're right.", "quantities": [{"quantity": "the lowest top over the free gas, in eV", "methods_and_checks": ["Plane-wave PAW DFT in VASP 6.6.1, at Γ, in periodic amorphous cells with no surface, which a learned potential quenched or annealed and DFT relaxed. The learned potential PET-MAD searched the bonds, and r²SCAN+rVV10 repeated a few. The other methods are single points at its structures. A molecule H–Y splits across a bond M–X, to give M–Y and X–H. It reacts, with no second one to help it, and energies have no zero-point term. A top is a path's highest saddle, and its barrier counts from the lowest minimum found before it, inside the film. A lowest value is among the few bonds that DFT repeated, and a typical one is a mean over about three near the potential's median. Energies over the free gas include the strain of making room in a cell of fixed volume, which a surface would spare, and which can outweigh the bonds' own energies in a dense film or for a large molecule. At a metal, Y usually ends among several cations, of which M is only one and needn't be the nearest, so a film's different bonds can give much the same products. In a silicate X may have no second Si, so that the reaction there cuts no bridge between two Si. These reactions missed our thin check against measurements: the lowest energies of reaction were about 1.1 eV (530%) too low, the measured ones lay between our lowest and typical ones, and one of three orders was wrong. In small molecules all four functionals put such tops about 0.2 eV (15%) under CCSD(T)'s, so their agreement doesn't bound the error. A typical value is also unsure by about 0.2 eV (11 to 27%), from the choice of bonds. In films with a metal, a harder search moved values by up to 0.4 eV (about half their size), and a large molecule's typical ones by far more."], "members": [{"member": "Si–O", "r²SCAN+rVV10": 0.1, "r²SCAN": 0.45, "rev-vdW-DF2": 0.21, "PBE0-D3(BJ)": 0.17}, {"member": "Si–OH", "r²SCAN+rVV10": 0.43, "r²SCAN": 0.82, "rev-vdW-DF2": 0.42, "PBE0-D3(BJ)": 0.59}], "agreement": {"margin": 0.1, "all methods": {"on_each_member's_sign": {"agree": 1, "disagree": 0, "too_close_to_tell": 1}, "on_each_pair's_order": {"agree": 1, "disagree": 0}}, "r²SCAN against r²SCAN+rVV10": {"on_each_member's_sign": {"agree": 1, "disagree": 0, "too_close_to_tell": 1}, "on_each_pair's_order": {"agree": 1, "disagree": 0}, "mean_difference": 0.37, "mean_absolute_difference_as_percent_of_the_mean_size": 139.6, "mean_absolute_difference_in_changes_between_members_as_percent_of_their_mean_size": 12.1}, "rev-vdW-DF2 against r²SCAN+rVV10": {"on_each_member's_sign": {"agree": 1, "disagree": 0, "too_close_to_tell": 1}, "on_each_pair's_order": {"agree": 1, "disagree": 0}, "mean_difference": 0.05, "mean_absolute_difference_as_percent_of_the_mean_size": 22.6, "mean_absolute_difference_in_changes_between_members_as_percent_of_their_mean_size": 36.4}, "PBE0-D3(BJ) against r²SCAN+rVV10": {"on_each_member's_sign": {"agree": 1, "disagree": 0, "too_close_to_tell": 1}, "on_each_pair's_order": {"agree": 1, "disagree": 0}, "mean_difference": 0.115, "mean_absolute_difference_as_percent_of_the_mean_size": 43.4, "mean_absolute_difference_in_changes_between_members_as_percent_of_their_mean_size": 27.3}}}, {"quantity": "the barrier at the bond with the lowest top, in eV", "methods_and_checks": ["Plane-wave PAW DFT in VASP 6.6.1, at Γ, in periodic amorphous cells with no surface, which a learned potential quenched or annealed and DFT relaxed. The learned potential PET-MAD searched the bonds, and r²SCAN+rVV10 repeated a few. The other methods are single points at its structures. A molecule H–Y splits across a bond M–X, to give M–Y and X–H. It reacts, with no second one to help it, and energies have no zero-point term. A top is a path's highest saddle, and its barrier counts from the lowest minimum found before it, inside the film. A lowest value is among the few bonds that DFT repeated, and a typical one is a mean over about three near the potential's median. Energies over the free gas include the strain of making room in a cell of fixed volume, which a surface would spare, and which can outweigh the bonds' own energies in a dense film or for a large molecule. At a metal, Y usually ends among several cations, of which M is only one and needn't be the nearest, so a film's different bonds can give much the same products. In a silicate X may have no second Si, so that the reaction there cuts no bridge between two Si. These reactions missed our thin check against measurements: the lowest energies of reaction were about 1.1 eV (530%) too low, the measured ones lay between our lowest and typical ones, and one of three orders was wrong. In small molecules all four functionals put such tops about 0.2 eV (15%) under CCSD(T)'s, so their agreement doesn't bound the error. A typical value is also unsure by about 0.2 eV (11 to 27%), from the choice of bonds. In films with a metal, a harder search moved values by up to 0.4 eV (about half their size), and a large molecule's typical ones by far more."], "members": [{"member": "Si–O", "r²SCAN+rVV10": 0.76, "r²SCAN": 0.74, "rev-vdW-DF2": 0.73, "PBE0-D3(BJ)": 0.74}, {"member": "Si–OH", "r²SCAN+rVV10": 1.04, "r²SCAN": 1.06, "rev-vdW-DF2": 0.92, "PBE0-D3(BJ)": 1.11}], "agreement": {"margin": 0.1, "all methods": {"on_each_member's_sign": {"agree": 2, "disagree": 0}, "on_each_pair's_order": {"agree": 1, "disagree": 0}}, "r²SCAN against r²SCAN+rVV10": {"on_each_member's_sign": {"agree": 2, "disagree": 0}, "on_each_pair's_order": {"agree": 1, "disagree": 0}, "mean_difference": 0.0, "mean_absolute_difference_as_percent_of_the_mean_size": 2.2, "mean_absolute_difference_in_changes_between_members_as_percent_of_their_mean_size": 14.3}, "rev-vdW-DF2 against r²SCAN+rVV10": {"on_each_member's_sign": {"agree": 2, "disagree": 0}, "on_each_pair's_order": {"agree": 1, "disagree": 0}, "mean_difference": -0.075, "mean_absolute_difference_as_percent_of_the_mean_size": 8.3, "mean_absolute_difference_in_changes_between_members_as_percent_of_their_mean_size": 32.1}, "PBE0-D3(BJ) against r²SCAN+rVV10": {"on_each_member's_sign": {"agree": 2, "disagree": 0}, "on_each_pair's_order": {"agree": 1, "disagree": 0}, "mean_difference": 0.025, "mean_absolute_difference_as_percent_of_the_mean_size": 5.0, "mean_absolute_difference_in_changes_between_members_as_percent_of_their_mean_size": 32.1}}}, {"quantity": "the lowest energy of reaction, in eV", "methods_and_checks": ["Plane-wave PAW DFT in VASP 6.6.1, at Γ, in periodic amorphous cells with no surface, which a learned potential quenched or annealed and DFT relaxed. The learned potential PET-MAD searched the bonds, and r²SCAN+rVV10 repeated a few. The other methods are single points at its structures. A molecule H–Y splits across a bond M–X, to give M–Y and X–H. It reacts, with no second one to help it, and energies have no zero-point term. A top is a path's highest saddle, and its barrier counts from the lowest minimum found before it, inside the film. A lowest value is among the few bonds that DFT repeated, and a typical one is a mean over about three near the potential's median. Energies over the free gas include the strain of making room in a cell of fixed volume, which a surface would spare, and which can outweigh the bonds' own energies in a dense film or for a large molecule. At a metal, Y usually ends among several cations, of which M is only one and needn't be the nearest, so a film's different bonds can give much the same products. In a silicate X may have no second Si, so that the reaction there cuts no bridge between two Si. These reactions missed our thin check against measurements: the lowest energies of reaction were about 1.1 eV (530%) too low, the measured ones lay between our lowest and typical ones, and one of three orders was wrong. In small molecules all four functionals put such tops about 0.2 eV (15%) under CCSD(T)'s, so their agreement doesn't bound the error. A typical value is also unsure by about 0.2 eV (11 to 27%), from the choice of bonds. In films with a metal, a harder search moved values by up to 0.4 eV (about half their size), and a large molecule's typical ones by far more."], "members": [{"member": "Si–O", "r²SCAN+rVV10": -0.73, "r²SCAN": -0.35, "rev-vdW-DF2": -0.71, "PBE0-D3(BJ)": -0.62}, {"member": "Si–OH", "r²SCAN+rVV10": -0.18, "r²SCAN": 0.0, "rev-vdW-DF2": -0.19, "PBE0-D3(BJ)": -0.17}], "agreement": {"margin": 0.1, "all methods": {"on_each_member's_sign": {"agree": 1, "disagree": 0, "too_close_to_tell": 1}, "on_each_pair's_order": {"agree": 1, "disagree": 0}}, "r²SCAN against r²SCAN+rVV10": {"on_each_member's_sign": {"agree": 1, "disagree": 0, "too_close_to_tell": 1}, "on_each_pair's_order": {"agree": 1, "disagree": 0}, "mean_difference": 0.28, "mean_absolute_difference_as_percent_of_the_mean_size": 61.5, "mean_absolute_difference_in_changes_between_members_as_percent_of_their_mean_size": 36.4}, "rev-vdW-DF2 against r²SCAN+rVV10": {"on_each_member's_sign": {"agree": 2, "disagree": 0}, "on_each_pair's_order": {"agree": 1, "disagree": 0}, "mean_difference": 0.005, "mean_absolute_difference_as_percent_of_the_mean_size": 3.3, "mean_absolute_difference_in_changes_between_members_as_percent_of_their_mean_size": 5.5}, "PBE0-D3(BJ) against r²SCAN+rVV10": {"on_each_member's_sign": {"agree": 2, "disagree": 0}, "on_each_pair's_order": {"agree": 1, "disagree": 0}, "mean_difference": 0.06, "mean_absolute_difference_as_percent_of_the_mean_size": 13.2, "mean_absolute_difference_in_changes_between_members_as_percent_of_their_mean_size": 18.2}}}, {"quantity": "a typical top over the free gas, in eV", "methods_and_checks": ["Plane-wave PAW DFT in VASP 6.6.1, at Γ, in periodic amorphous cells with no surface, which a learned potential quenched or annealed and DFT relaxed. The learned potential PET-MAD searched the bonds, and r²SCAN+rVV10 repeated a few. The other methods are single points at its structures. A molecule H–Y splits across a bond M–X, to give M–Y and X–H. It reacts, with no second one to help it, and energies have no zero-point term. A top is a path's highest saddle, and its barrier counts from the lowest minimum found before it, inside the film. A lowest value is among the few bonds that DFT repeated, and a typical one is a mean over about three near the potential's median. Energies over the free gas include the strain of making room in a cell of fixed volume, which a surface would spare, and which can outweigh the bonds' own energies in a dense film or for a large molecule. At a metal, Y usually ends among several cations, of which M is only one and needn't be the nearest, so a film's different bonds can give much the same products. In a silicate X may have no second Si, so that the reaction there cuts no bridge between two Si. These reactions missed our thin check against measurements: the lowest energies of reaction were about 1.1 eV (530%) too low, the measured ones lay between our lowest and typical ones, and one of three orders was wrong. In small molecules all four functionals put such tops about 0.2 eV (15%) under CCSD(T)'s, so their agreement doesn't bound the error. A typical value is also unsure by about 0.2 eV (11 to 27%), from the choice of bonds. In films with a metal, a harder search moved values by up to 0.4 eV (about half their size), and a large molecule's typical ones by far more."], "members": [{"member": "Si–O", "note": "It's over 3 bonds. A doubt at one of them: With the gas taken from the path's start, the film relaxes to a form 0.18 eV over its first, so energies over the bare film may be too high by as much, and the barrier off by as much. A doubt at one of them: The path's stretches weren't all joined by saddles' own descents, so it may have a further hump.", "r²SCAN+rVV10": 1.51, "r²SCAN": 1.92, "rev-vdW-DF2": 1.58, "PBE0-D3(BJ)": 1.65}, {"member": "Si–OH", "note": "It's over 3 bonds. A doubt at one of them: The path's stretches weren't all joined by saddles' own descents, so it may have a further hump.", "r²SCAN+rVV10": 1.0, "r²SCAN": 1.39, "rev-vdW-DF2": 1.05, "PBE0-D3(BJ)": 1.13}], "agreement": {"margin": 0.1, "all methods": {"on_each_member's_sign": {"agree": 2, "disagree": 0}, "on_each_pair's_order": {"agree": 1, "disagree": 0}}, "r²SCAN against r²SCAN+rVV10": {"on_each_member's_sign": {"agree": 2, "disagree": 0}, "on_each_pair's_order": {"agree": 1, "disagree": 0}, "mean_difference": 0.4, "mean_absolute_difference_as_percent_of_the_mean_size": 31.9, "mean_absolute_difference_in_changes_between_members_as_percent_of_their_mean_size": 3.9}, "rev-vdW-DF2 against r²SCAN+rVV10": {"on_each_member's_sign": {"agree": 2, "disagree": 0}, "on_each_pair's_order": {"agree": 1, "disagree": 0}, "mean_difference": 0.06, "mean_absolute_difference_as_percent_of_the_mean_size": 4.8, "mean_absolute_difference_in_changes_between_members_as_percent_of_their_mean_size": 3.9}, "PBE0-D3(BJ) against r²SCAN+rVV10": {"on_each_member's_sign": {"agree": 2, "disagree": 0}, "on_each_pair's_order": {"agree": 1, "disagree": 0}, "mean_difference": 0.135, "mean_absolute_difference_as_percent_of_the_mean_size": 10.8, "mean_absolute_difference_in_changes_between_members_as_percent_of_their_mean_size": 2.0}}}, {"quantity": "a typical barrier, in eV", "methods_and_checks": ["Plane-wave PAW DFT in VASP 6.6.1, at Γ, in periodic amorphous cells with no surface, which a learned potential quenched or annealed and DFT relaxed. The learned potential PET-MAD searched the bonds, and r²SCAN+rVV10 repeated a few. The other methods are single points at its structures. A molecule H–Y splits across a bond M–X, to give M–Y and X–H. It reacts, with no second one to help it, and energies have no zero-point term. A top is a path's highest saddle, and its barrier counts from the lowest minimum found before it, inside the film. A lowest value is among the few bonds that DFT repeated, and a typical one is a mean over about three near the potential's median. Energies over the free gas include the strain of making room in a cell of fixed volume, which a surface would spare, and which can outweigh the bonds' own energies in a dense film or for a large molecule. At a metal, Y usually ends among several cations, of which M is only one and needn't be the nearest, so a film's different bonds can give much the same products. In a silicate X may have no second Si, so that the reaction there cuts no bridge between two Si. These reactions missed our thin check against measurements: the lowest energies of reaction were about 1.1 eV (530%) too low, the measured ones lay between our lowest and typical ones, and one of three orders was wrong. In small molecules all four functionals put such tops about 0.2 eV (15%) under CCSD(T)'s, so their agreement doesn't bound the error. A typical value is also unsure by about 0.2 eV (11 to 27%), from the choice of bonds. In films with a metal, a harder search moved values by up to 0.4 eV (about half their size), and a large molecule's typical ones by far more."], "members": [{"member": "Si–O", "note": "It's over 3 bonds. A doubt at one of them: With the gas taken from the path's start, the film relaxes to a form 0.18 eV over its first, so energies over the bare film may be too high by as much, and the barrier off by as much. A doubt at one of them: The path's stretches weren't all joined by saddles' own descents, so it may have a further hump.", "r²SCAN+rVV10": 2.04, "r²SCAN": 2.08, "rev-vdW-DF2": 1.99, "PBE0-D3(BJ)": 2.1}, {"member": "Si–OH", "note": "It's over 3 bonds. A doubt at one of them: The path's stretches weren't all joined by saddles' own descents, so it may have a further hump.", "r²SCAN+rVV10": 1.49, "r²SCAN": 1.5, "rev-vdW-DF2": 1.39, "PBE0-D3(BJ)": 1.5}], "agreement": {"margin": 0.1, "all methods": {"on_each_member's_sign": {"agree": 2, "disagree": 0}, "on_each_pair's_order": {"agree": 1, "disagree": 0}}, "r²SCAN against r²SCAN+rVV10": {"on_each_member's_sign": {"agree": 2, "disagree": 0}, "on_each_pair's_order": {"agree": 1, "disagree": 0}, "mean_difference": 0.025, "mean_absolute_difference_as_percent_of_the_mean_size": 1.4, "mean_absolute_difference_in_changes_between_members_as_percent_of_their_mean_size": 5.5}, "rev-vdW-DF2 against r²SCAN+rVV10": {"on_each_member's_sign": {"agree": 2, "disagree": 0}, "on_each_pair's_order": {"agree": 1, "disagree": 0}, "mean_difference": -0.075, "mean_absolute_difference_as_percent_of_the_mean_size": 4.2, "mean_absolute_difference_in_changes_between_members_as_percent_of_their_mean_size": 9.1}, "PBE0-D3(BJ) against r²SCAN+rVV10": {"on_each_member's_sign": {"agree": 2, "disagree": 0}, "on_each_pair's_order": {"agree": 1, "disagree": 0}, "mean_difference": 0.035, "mean_absolute_difference_as_percent_of_the_mean_size": 2.0, "mean_absolute_difference_in_changes_between_members_as_percent_of_their_mean_size": 9.1}}}, {"quantity": "a typical energy of reaction, in eV", "methods_and_checks": ["Plane-wave PAW DFT in VASP 6.6.1, at Γ, in periodic amorphous cells with no surface, which a learned potential quenched or annealed and DFT relaxed. The learned potential PET-MAD searched the bonds, and r²SCAN+rVV10 repeated a few. The other methods are single points at its structures. A molecule H–Y splits across a bond M–X, to give M–Y and X–H. It reacts, with no second one to help it, and energies have no zero-point term. A top is a path's highest saddle, and its barrier counts from the lowest minimum found before it, inside the film. A lowest value is among the few bonds that DFT repeated, and a typical one is a mean over about three near the potential's median. Energies over the free gas include the strain of making room in a cell of fixed volume, which a surface would spare, and which can outweigh the bonds' own energies in a dense film or for a large molecule. At a metal, Y usually ends among several cations, of which M is only one and needn't be the nearest, so a film's different bonds can give much the same products. In a silicate X may have no second Si, so that the reaction there cuts no bridge between two Si. These reactions missed our thin check against measurements: the lowest energies of reaction were about 1.1 eV (530%) too low, the measured ones lay between our lowest and typical ones, and one of three orders was wrong. In small molecules all four functionals put such tops about 0.2 eV (15%) under CCSD(T)'s, so their agreement doesn't bound the error. A typical value is also unsure by about 0.2 eV (11 to 27%), from the choice of bonds. In films with a metal, a harder search moved values by up to 0.4 eV (about half their size), and a large molecule's typical ones by far more."], "members": [{"member": "Si–O", "note": "It's over 3 bonds. A doubt at one of them: With the gas taken from the path's start, the film relaxes to a form 0.18 eV over its first, so energies over the bare film may be too high by as much, and the barrier off by as much.", "r²SCAN+rVV10": 0.61, "r²SCAN": 1.03, "rev-vdW-DF2": 0.67, "PBE0-D3(BJ)": 0.75}, {"member": "Si–OH", "note": "It's over 3 bonds.", "r²SCAN+rVV10": 0.1, "r²SCAN": 0.27, "rev-vdW-DF2": 0.14, "PBE0-D3(BJ)": 0.08}], "agreement": {"margin": 0.1, "all methods": {"on_each_member's_sign": {"agree": 1, "disagree": 0, "too_close_to_tell": 1}, "on_each_pair's_order": {"agree": 1, "disagree": 0}}, "r²SCAN against r²SCAN+rVV10": {"on_each_member's_sign": {"agree": 1, "disagree": 0, "too_close_to_tell": 1}, "on_each_pair's_order": {"agree": 1, "disagree": 0}, "mean_difference": 0.295, "mean_absolute_difference_as_percent_of_the_mean_size": 83.1, "mean_absolute_difference_in_changes_between_members_as_percent_of_their_mean_size": 49.0}, "rev-vdW-DF2 against r²SCAN+rVV10": {"on_each_member's_sign": {"agree": 1, "disagree": 0, "too_close_to_tell": 1}, "on_each_pair's_order": {"agree": 1, "disagree": 0}, "mean_difference": 0.05, "mean_absolute_difference_as_percent_of_the_mean_size": 14.1, "mean_absolute_difference_in_changes_between_members_as_percent_of_their_mean_size": 3.9}, "PBE0-D3(BJ) against r²SCAN+rVV10": {"on_each_member's_sign": {"agree": 1, "disagree": 0, "too_close_to_tell": 1}, "on_each_pair's_order": {"agree": 1, "disagree": 0}, "mean_difference": 0.06, "mean_absolute_difference_as_percent_of_the_mean_size": 22.5, "mean_absolute_difference_in_changes_between_members_as_percent_of_their_mean_size": 31.4}}}]}